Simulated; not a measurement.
{"formula": "Al2GeSe", "space_group": "I-42d", "property": "Seebeck coefficient against doping and temperature", "of": {"carriers": "electrons"}, "method": {"name": "Boltzmann equation at a constant relaxation time, on HSE06's bands with spin–orbit coupling, as our own script fitted them to its levels and r²SCAN's", "program": "The DFT code and BoltzTraP2 26.3.1"}, "notes": ["BoltzTraP2 interpolated the bands from 313 k-points that symmetry leaves distinct, and misses further points near the edges by about 2 meV.", "Each mass is that of one parabolic band with as many electrons and the same conductivity or Seebeck coefficient.", "The values without an axis are for grains of all orientations side by side.", "While one sign of carrier conducts, the coefficient depends on how the relaxation time changes with energy, and not on its length. The second set of values has scattering in proportion to the density of states, which in doped crystals missed measurements by more, nearly always falling short, and sometimes had the wrong sign.", "Doping only moves the Fermi level in the static crystal's bands, which is crude at 10²¹ per cm³. Phonon drag and polarons are left out, and whether the crystal can be so doped or so heated isn't calculated.", "The remaining notes are on the crystal's structure and ground state.", "The gap in r²SCAN is typically 20 to 30% too narrow, by our tests."], "caution": "Some of these results are doubtful; see the notes after them.", "values": {"net_doping_per_cm3": [1e+18, 1e+19, 1e+20, 1e+21], "seebeck_coefficient_microvolt_per_K": {"300 K": [-437, -247, -100, -28], "600 K": [-546, -350, -172, -60], "900 K": [-610, -413, -226, -93]}, "seebeck_coefficient_with_scattering_by_density_of_states_microvolt_per_K": {"300 K": [-371, -186, -55, -11], "600 K": [-472, -278, -110, -21], "900 K": [-532, -336, -155, -36]}, "seebeck_coefficient_by_axis_microvolt_per_K": {"a": {"300 K": [-439, -249, -105, -30], "600 K": [-552, -357, -179, -63], "900 K": [-618, -421, -234, -97]}, "c": {"300 K": [-435, -245, -92, -22], "600 K": [-534, -338, -158, -51], "900 K": [-592, -395, -208, -84]}}, "conductivity_over_relaxation_time_1e18_per_ohm_m_s": {"300 K": [0.068, 0.68, 6.8, 54], "600 K": [0.067, 0.67, 6.6, 54], "900 K": [0.064, 0.64, 6.3, 53]}, "conductivity_over_relaxation_time_by_axis_1e18_per_ohm_m_s": {"a": {"300 K": [0.064, 0.64, 6.5, 61], "600 K": [0.065, 0.65, 6.5, 60], "900 K": [0.064, 0.64, 6.4, 60]}, "c": {"300 K": [0.077, 0.76, 7.2, 41], "600 K": [0.071, 0.7, 6.6, 41], "900 K": [0.063, 0.63, 6.0, 41]}}, "undoped_seebeck_coefficient_microvolt_per_K": {"900 K": -337}, "undoped_seebeck_coefficient_with_scattering_by_density_of_states_microvolt_per_K": {"900 K": -927}, "undoped_seebeck_coefficient_by_axis_microvolt_per_K": {"a": {"900 K": -337}, "c": {"900 K": -338}}, "undoped_conductivity_over_relaxation_time_1e18_per_ohm_m_s": {"900 K": 0.0002}, "undoped_conductivity_over_relaxation_time_by_axis_1e18_per_ohm_m_s": {"a": {"900 K": 0.0002}, "c": {"900 K": 0.00019}}, "undoped_carriers_of_each_sign_per_cm3": {"900 K": 2100000000000000.0}, "fermi_level_above_the_conduction_band_bottom_eV": {"300 K": [-0.06, 0.0, 0.11, 0.41], "600 K": [-0.19, -0.06, 0.09, 0.4], "900 K": [-0.34, -0.16, 0.05, 0.38]}, "conductivity_mass_in_electron_masses": {"300 K": [0.41, 0.41, 0.42, 0.52], "600 K": [0.42, 0.42, 0.43, 0.52], "900 K": [0.44, 0.44, 0.45, 0.53]}, "seebeck_mass_in_electron_masses": {"300 K": [0.65, 0.66, 0.78, 0.94], "600 K": [0.75, 0.76, 0.81, 1.0], "900 K": [0.82, 0.83, 0.86, 1.1]}, "highest_power_factor_over_relaxation_time_1e10_W_per_m_K2_s": {"300 K": 6.8, "600 K": 21, "900 K": 47}, "doping_at_that_power_factor_per_cm3": {"300 K": 1e+20, "600 K": 2e+20, "900 K": 1e+21}, "seebeck_coefficient_at_that_power_factor_microvolt_per_K": {"300 K": -92, "600 K": -118, "900 K": -93}, "with_a_coefficient_of_at_least_100_microvolt_per_K": {"highest_power_factor_over_relaxation_time_1e10_W_per_m_K2_s": {"300 K": 6.8, "900 K": 45}, "doping_at_that_power_factor_per_cm3": {"300 K": 1e+20, "900 K": 8e+20}, "seebeck_coefficient_at_that_power_factor_microvolt_per_K": {"300 K": -100, "900 K": -101}}, "gap_of_these_bands_eV": 1.8}, "structure": {"cell": {"a": 5.723, "c": 11.576}, "sites": [["Al", "8d", 0.2317, 0.25, 0.125], ["Ge", "4a", 0, 0, 0], ["Se", "4b", 0, 0, 0.5]], "relaxed_in": "r²SCAN", "starting_structure": "a calculated one from the Alexandria database"}, "ground_state": {"method": "r²SCAN", "program": "dft", "energy_above_hull_meV_per_atom": 13, "magnetic_order": "none"}, "notes_on_the_results": {"notes": ["The bands are r²SCAN's, corrected by a fit to HSE06's own levels at 47 k-points. Near the edges the fit misses a point that is left out of it by about 1 meV, on average.", "The bands have a gap of 1.80 eV, against a gap of 1.53 eV in r²SCAN with spin–orbit coupling.", "Within 0.3 eV of their bottom, the conduction bands have minima at the zone-boundary point k = (0, 0, 1) (one valley, shared by 2 bands) and at Γ (one valley, 0.09 eV higher). Here k is in the reciprocal axes of the conventional cell. Valleys with a barrier of under 15 meV between them count as one.", "The undoped values hang on the gap, and the coefficient above all on the assumption that electrons and holes have the same relaxation time. At 900 K they hold only for a perfect crystal, since a real one's defects can outnumber so few carriers. At 900 K the coefficient can be tens of μV/K off, since the sums count no state over 18 kT from the Fermi level. At 300 and 600 K the gap is too wide for the sums to give them.", "The highest power factor is sought among the dopings of 10¹⁷ to 10²¹ per cm³ that give the coefficient the carriers' own sign, and leave the Fermi level within 0.5 eV of the gap. At 900 K it is still rising at one of those limits. At 300 and 900 K its coefficient is under 100 μV/K in size, so the carriers' own conduction of heat would leave a poor thermoelectric."], "on_the_method": {"known_error": "In our only tests with gaps over 1 eV in r²SCAN, on three oxides and TiCoSb, whose gaps reach 2.2 eV, it fell short of all 14 measured coefficients, typically by a third."}}, "run_times": {"this_property": ["r²SCAN+SOC single point with band energies, 5 runs (8 atoms, 75 k-points): from 10 s (bands at 16 k-points) to 45 s (bands at 172 k-points) on 16 vCPUs (AMD EPYC), summing to 1.9 min.", "r²SCAN+SOC single point with band energies (8 atoms, 75 k-points, bands at 8 k-points): 22 s on 4 vCPUs (AMD EPYC).", "Gaussian-process model of a hybrid's correction to the bands, 3 runs: 1 to 2 s each on 4 vCPUs (AMD EPYC), summing to 5 s.", "HSE06+SOC single point with band energies, 2 runs (8 atoms, 32 k-points, light settings): 2.1 min (bands at 17 k-points) and 3.0 min (bands at 22 k-points) on 16 vCPUs (AMD EPYC).", "BoltzTraP2, band interpolation and Boltzmann transport (8 atoms, 18 bands, 313 irreducible k-points): 10 s on 4 vCPUs (AMD EPYC).", "BoltzTraP2, band interpolation and search for valleys (8 atoms, 18 bands, 313 irreducible k-points): 8 s on 4 vCPUs (AMD EPYC).", "Together these used 1.9 vCPU-hours."]}}